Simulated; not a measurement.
{"material": "amorphous HfO₂ on Ge", "family": "amorphous insulators on silicon, germanium and other cubic channels", "design": {"channel": "Ge", "host": "Hf", "guest": null, "share": 0.1, "nitrogen": 0}, "what": "one periodic stack of amorphous HfO₂ and Ge(001), with two interfaces", "formula": "Hf41Ge88O98", "method": "A stack is periodic, with two abrupt interfaces on Ge(001), and has no native oxide, interlayer, hydrogen or fixed charge. The insulator has just enough extra anions to take the electrons of the faces' cut bonds. The insulator was melted and quenched between the faces by the learned potential PET-MAD, with every mass set to 25 u, under restraints that keep the channel whole, its back bonds free of anions, the anions apart and the film unpolarised. Then r²SCAN relaxed it for up to about eight steps at one k-point, with the channel's inner planes held, and lined up the two sides by the potentials at their atoms. The insulator's edges are medians over 6 cells of the glass alone, which PET-MAD quenched and r²SCAN relaxed. They are from PBE0 with 1/ε∞ of exact exchange, in one snapshot of PET-MAD's zero-point and 300 K vibrations. The channel's edges are HSE06's at r²SCAN's lattice, with the valence edge raised as spin–orbit coupling raises r²SCAN's. The code is our DFT code, but for the channel's lattice and spin–orbit shift and the glass's ε∞, which are VASP's.", "check_against_measurements": {"summary": "This method failed its check, against internal photoemission from one group on 12 channels and photoemission from seven groups on silicon. Between channels, a change in the insulator's conduction edge over the channel's valence edge was 0.68 eV off (root mean square), where 0.5 was allowed and predicting no change gives 0.70. A change of insulator was 0.69 eV off for electrons, against 0.64, and 0.87 for holes, against 0.92. Without silica, both were about twice as far off as predicting no change. Against internal photoemission, the conduction edges of insulators other than silica lay 0.5 eV too low on silicon, on average, and 0.5 eV too high on germanium. Barriers for holes were 0.7 eV too high on average, and Al₂O₃'s and HfO₂'s on silicon 0.9 to 2.3 eV too high. Nine of the alloy channels weren't compared, SiGe among them. The channel's gap, which the barrier for electrons subtracts, is unchecked, as are the density, the permittivity and the bonds.", "properties": {}}, "caveats": ["The potential feels no long-range field, and it sets where the ions near the interface end up, and so the interface's dipole. Melting eight pairs again in r²SCAN moved their mean barriers by up to 0.7 eV, and the standard errors leave that out.", "A stack has a gap if r²SCAN gives it over 0.3 eV at its one k-point. The others are averaged in, and the mean is unsound if they are the majority.", "By our own rule, a cell is partly crystallised if its cations' strongest Bragg peak is over half a perfect crystal's. Glassy ones have 0.15 to 0.4 of it, and some lie between.", "The hybrid's gaps of these glasses can miss those of real films by about 2 eV either way. Silica's is 9.9 eV against a measured 8.9 (Afanas'ev and Stesmans, 2000)."], "against_photoemission": "In this design's mean, the insulator's conduction edge over the channel's valence edge is 0.64 eV above one group's measured value, and the barrier for holes is within 0.1 eV of what follows from that group's gap of the insulator.", "this_stack": {"electron_barrier_ev": 3.23, "hole_barrier_ev": 2.385, "r2scan_gap_at_one_k_point_ev": 0.091}, "mean_of_all_stacks": {"electron_barrier_ev": 2.696, "hole_barrier_ev": 2.919, "percent_with_a_gap": 90.0}, "partly_crystallised": false, "strongest_bragg_peak_of_the_cations": 0.25, "mean_atom_of_the_channel_faces": {"bonds_to_insulator_anions": 2.0, "bonds_to_insulator_cations": 0.0, "bonds_along_the_face": 0.0, "share_with_under_four_bonds": 0.062}, "largest_force_left_ev_angstrom": 0.125, "quench_ps": 13.8, "structure_from_learned_potential": {"lattice_angstrom": [[11.361, 0.0, 0.0], [0.0, 11.361, 0.0], [0.0, 0.0, 30.891]], "sites_fractional": [["Ge", 0.9799, 0.9904, 0.4651], ["Ge", 0.2841, 0.2778, 0.4607], ["Ge", 0.0352, 0.5229, 0.4702], ["Ge", 0.2225, 0.7478, 0.4546], ["Ge", 0.509, 0.0279, 0.4531], ["Ge", 0.7243, 0.2345, 0.4641], ["Ge", 0.4751, 0.5019, 0.4665], ["Ge", 0.7557, 0.7835, 0.4622], ["Ge", 0.1298, 0.3818, 0.4185], ["Ge", 0.3785, 0.1447, 0.4085], ["Ge", 0.1072, 0.881, 0.4115], ["Ge", 0.3709, 0.6318, 0.4149], ["Ge", 0.6166, 0.3822, 0.4196], ["Ge", 0.8766, 0.1358, 0.4181], ["Ge", 0.6211, 0.8798, 0.4107], ["Ge", 0.8769, 0.6244, 0.4235], ["Ge", 0.0046, 0.2554, 0.3712], ["Ge", 0.2487, 0.0033, 0.3691], ["Ge", 0.991, 0.7455, 0.3688], ["Ge", 0.2507, 0.5021, 0.3691], ["Ge", 0.5086, 0.2613, 0.366], ["Ge", 0.7552, 0.0064, 0.3688], ["Ge", 0.4985, 0.7492, 0.3679], ["Ge", 0.7507, 0.5018, 0.3734], ["Ge", 0.125, 0.125, 0.3218], ["Ge", 0.375, 0.375, 0.3218], ["Ge", 0.125, 0.625, 0.3218], ["Ge", 0.375, 0.875, 0.3218], ["Ge", 0.625, 0.125, 0.3218], ["Ge", 0.875, 0.375, 0.3218], ["Ge", 0.625, 0.625, 0.3218], ["Ge", 0.875, 0.875, 0.3218], ["Ge", 0.0, 0.0, 0.2758], ["Ge", 0.25, 0.25, 0.2758], ["Ge", 0.0, 0.5, 0.2758], ["Ge", 0.25, 0.75, 0.2758], ["Ge", 0.5, 0.0, 0.2758], ["Ge", 0.75, 0.25, 0.2758], ["Ge", 0.5, 0.5, 0.2758], ["Ge", 0.75, 0.75, 0.2758], ["Ge", 0.125, 0.375, 0.2299], ["Ge", 0.375, 0.125, 0.2299], ["Ge", 0.125, 0.875, 0.2299], ["Ge", 0.375, 0.625, 0.2299], ["Ge", 0.625, 0.375, 0.2299], ["Ge", 0.875, 0.125, 0.2299], ["Ge", 0.625, 0.875, 0.2299], ["Ge", 0.875, 0.625, 0.2299], ["Ge", 0.0, 0.25, 0.1839], ["Ge", 0.25, 0.0, 0.1839], ["Ge", 0.0, 0.75, 0.1839], ["Ge", 0.25, 0.5, 0.1839], ["Ge", 0.5, 0.25, 0.1839], ["Ge", 0.75, 0.0, 0.1839], ["Ge", 0.5, 0.75, 0.1839], ["Ge", 0.75, 0.5, 0.1839], ["Ge", 0.125, 0.125, 0.1379], ["Ge", 0.375, 0.375, 0.1379], ["Ge", 0.125, 0.625, 0.1379], ["Ge", 0.375, 0.875, 0.1379], ["Ge", 0.625, 0.125, 0.1379], ["Ge", 0.875, 0.375, 0.1379], ["Ge", 0.625, 0.625, 0.1379], ["Ge", 0.875, 0.875, 0.1379], ["Ge", 0.0, 0.0032, 0.0925], ["Ge", 0.256, 0.2457, 0.0904], ["Ge", 0.0046, 0.497, 0.0907], ["Ge", 0.2595, 0.747, 0.0914], ["Ge", 0.4986, 0.9994, 0.0897], ["Ge", 0.755, 0.2474, 0.0916], ["Ge", 0.5022, 0.5011, 0.0896], ["Ge", 0.7527, 0.7501, 0.0893], ["Ge", 0.1157, 0.3559, 0.0454], ["Ge", 0.3911, 0.133, 0.0404], ["Ge", 0.1486, 0.8955, 0.0523], ["Ge", 0.3815, 0.6276, 0.04], ["Ge", 0.6351, 0.3742, 0.046], ["Ge", 0.893, 0.14, 0.0451], ["Ge", 0.6212, 0.8747, 0.0431], ["Ge", 0.8927, 0.6327, 0.0442], ["Ge", 0.0162, 0.2395, 0.9816], ["Ge", 0.2423, 0.0293, 0.9961], ["Ge", 0.0487, 0.7564, 0.0082], ["Ge", 0.2738, 0.46, 0.0067], ["Ge", 0.5237, 0.259, 0.9905], ["Ge", 0.7424, 0.0239, 0.0069], ["Ge", 0.5266, 0.7363, 0.9877], ["Ge", 0.7446, 0.5201, 0.0031], ["O", 0.9994, 0.9473, 0.6363], ["O", 0.6456, 0.1128, 0.5742], ["O", 0.5351, 0.1217, 0.7115], ["O", 0.0046, 0.4505, 0.6572], ["Hf", 0.2568, 0.9274, 0.887], ["O", 0.2993, 0.9934, 0.6686], ["Hf", 0.9185, 0.0866, 0.6776], ["O", 0.0161, 0.8534, 0.966], ["O", 0.0933, 0.3912, 0.7322], ["O", 0.7679, 0.4744, 0.95], ["O", 0.7145, 0.7653, 0.8156], ["O", 0.8667, 0.9495, 0.7223], ["Hf", 0.1284, 0.2088, 0.7422], ["Hf", 0.781, 0.2377, 0.5727], ["O", 0.6267, 0.5292, 0.6742], ["Hf", 0.2612, 0.0076, 0.5178], ["O", 0.1377, 0.6026, 0.7973], ["Hf", 0.4096, 0.6517, 0.8737], ["O", 0.2993, 0.9707, 0.9482], ["O", 0.8452, 0.9078, 0.481], ["O", 0.3188, 0.1053, 0.7483], ["O", 0.5352, 0.3057, 0.934], ["O", 0.529, 0.7536, 0.9304], ["O", 0.6898, 0.5988, 0.8816], ["Hf", 0.3789, 0.1501, 0.6812], ["O", 0.4353, 0.0001, 0.5012], ["O", 0.8764, 0.5967, 0.6003], ["Hf", 0.3645, 0.3859, 0.9141], ["O", 0.9315, 0.9011, 0.8386], ["O", 0.2694, 0.9883, 0.579], ["Hf", 0.6363, 0.274, 0.6809], ["Hf", 0.1698, 0.4157, 0.6713], ["O", 0.1919, 0.8438, 0.8283], ["O", 0.9747, 0.838, 0.5587], ["O", 0.2965, 0.2395, 0.8914], ["Hf", 0.8748, 0.5905, 0.8959], ["O", 0.4287, 0.5557, 0.6279], ["O", 0.8778, 0.5883, 0.7247], ["O", 0.3872, 0.4514, 0.751], ["O", 0.7041, 0.7432, 0.733], ["O", 0.2282, 0.2516, 0.6864], ["O", 0.2644, 0.5573, 0.6813], ["O", 0.7249, 0.24, 0.8852], ["O", 0.3302, 0.0296, 0.8391], ["O", 0.947, 0.2239, 0.72], ["Hf", 0.955, 0.0053, 0.5721], ["Hf", 0.6957, 0.9791, 0.5342], ["O", 0.7501, 0.3039, 0.5131], ["O", 0.629, 0.3296, 0.7408], ["Hf", 0.501, 0.0518, 0.7682], ["O", 0.8376, 0.0966, 0.8069], ["O", 0.244, 0.4799, 0.9503], ["O", 0.1639, 0.6724, 0.9853], ["O", 0.6483, 0.1286, 0.9754], ["Hf", 0.0451, 0.7365, 0.8196], ["O", 0.894, 0.0695, 0.8983], ["Hf", 0.7242, 0.0868, 0.9133], ["O", 0.4879, 0.6759, 0.7159], ["O", 0.5198, 0.5865, 0.5113], ["O", 0.6291, 0.6233, 0.998], ["O", 0.6576, 0.3306, 0.6116], ["Hf", 0.2469, 0.9458, 0.7799], ["Hf", 0.1454, 0.9014, 0.6777], ["O", 0.017, 0.4696, 0.5222], ["O", 0.635, 0.947, 0.7767], ["Hf", 0.2748, 0.6301, 0.6169], ["Hf", 0.5367, 0.3985, 0.7876], ["Hf", 0.5506, 0.7121, 0.5563], ["Hf", 0.3853, 0.9057, 0.6165], ["Hf", 0.8061, 0.926, 0.7882], ["O", 0.5583, 0.8979, 0.5731], ["O", 0.7976, 0.9624, 0.9582], ["O", 0.5054, 0.7798, 0.845], ["Hf", 0.2698, 0.4912, 0.8019], ["O", 0.6413, 0.0961, 0.4786], ["O", 0.262, 0.5305, 0.8734], ["O", 0.0883, 0.0661, 0.6997], ["O", 0.192, 0.4514, 0.6069], ["O", 0.2159, 0.3043, 0.7935], ["Hf", 0.9944, 0.0828, 0.8411], ["O", 0.4895, 0.5121, 0.9029], ["O", 0.3808, 0.3533, 0.985], ["O", 0.2456, 0.179, 0.5011], ["O", 0.0319, 0.7513, 0.6728], ["O", 0.9141, 0.1499, 0.6131], ["O", 0.841, 0.4216, 0.7797], ["Hf", 0.9525, 0.7516, 0.6116], ["Hf", 0.7908, 0.6086, 0.7834], ["Hf", 0.3295, 0.2141, 0.8297], ["O", 0.0414, 0.7315, 0.8863], ["O", 0.2863, 0.7521, 0.9023], ["O", 0.8203, 0.7644, 0.9106], ["Hf", 0.658, 0.4218, 0.8987], ["O", 0.0968, 0.6515, 0.5953], ["O", 0.869, 0.3842, 0.588], ["Hf", 0.8235, 0.3035, 0.8309], ["O", 0.987, 0.2538, 0.8405], ["O", 0.3871, 0.7428, 0.5795], ["O", 0.2622, 0.7915, 0.6446], ["O", 0.6477, 0.3849, 0.8352], ["Hf", 0.6268, 0.7116, 0.6734], ["O", 0.5477, 0.8624, 0.655], ["O", 0.0642, 0.0197, 0.5133], ["O", 0.9143, 0.7699, 0.7741], ["O", 0.6146, 0.569, 0.7826], ["O", 0.6717, 0.7956, 0.5121], ["O", 0.4721, 0.0764, 0.63], ["O", 0.731, 0.1167, 0.6665], ["O", 0.116, 0.0785, 0.7913], ["O", 0.3783, 0.387, 0.4848], ["Hf", 0.0195, 0.4881, 0.5868], ["O", 0.7842, 0.9383, 0.5905], ["Hf", 0.6361, 0.0045, 0.6277], ["O", 0.0981, 0.9901, 0.8891], ["Hf", 0.4467, 0.5101, 0.6894], ["O", 0.7884, 0.3757, 0.6759], ["O", 0.6659, 0.9585, 0.8782], ["O", 0.3946, 0.6235, 0.8089], ["Hf", 0.1535, 0.6214, 0.9226], ["O", 0.0065, 0.5394, 0.9325], ["O", 0.415, 0.8881, 0.7681], ["O", 0.1373, 0.6377, 0.4805], ["O", 0.7967, 0.7636, 0.6546], ["O", 0.909, 0.6153, 0.8326], ["Hf", 0.6586, 0.7809, 0.8811], ["Hf", 0.9172, 0.4112, 0.7185], ["O", 0.1522, 0.8558, 0.7388], ["Hf", 0.5411, 0.7428, 0.7788], ["O", 0.2573, 0.8437, 0.4961], ["Hf", 0.8901, 0.7673, 0.7093], ["O", 0.1294, 0.1272, 0.9804], ["O", 0.4624, 0.3217, 0.6738], ["O", 0.8416, 0.093, 0.5328], ["O", 0.6445, 0.6412, 0.6022], ["Hf", 0.7416, 0.4838, 0.6227], ["O", 0.8401, 0.4258, 0.8752], ["Hf", 0.9404, 0.8958, 0.9122], ["O", 0.4944, 0.1989, 0.8031], ["O", 0.4, 0.3829, 0.8365]]}, "structure_after_r2scan": {"lattice_angstrom": [[11.361, 0.0, 0.0], [0.0, 11.361, 0.0], [0.0, 0.0, 30.891]], "sites_fractional": [["Ge", 0.9724, 0.9779, 0.4649], ["Ge", 0.2768, 0.2669, 0.4595], ["Ge", 0.0266, 0.5175, 0.4704], ["Ge", 0.2182, 0.7375, 0.4545], ["Ge", 0.5048, 0.0193, 0.4544], ["Ge", 0.7189, 0.2197, 0.4661], ["Ge", 0.4668, 0.4905, 0.4651], ["Ge", 0.7487, 0.7718, 0.4608], ["Ge", 0.1228, 0.3755, 0.4187], ["Ge", 0.3774, 0.1367, 0.4084], ["Ge", 0.1051, 0.8745, 0.4115], ["Ge", 0.3677, 0.6251, 0.4139], ["Ge", 0.6161, 0.3734, 0.4206], ["Ge", 0.8721, 0.1278, 0.4188], ["Ge", 0.6162, 0.8739, 0.4108], ["Ge", 0.8734, 0.6192, 0.4222], ["Ge", 0.9994, 0.2501, 0.371], ["Ge", 0.2459, 0.9987, 0.3691], ["Ge", 0.9886, 0.7418, 0.3685], ["Ge", 0.2456, 0.4965, 0.3693], ["Ge", 0.5059, 0.2577, 0.3665], ["Ge", 0.7509, 0.0014, 0.3694], ["Ge", 0.4951, 0.7449, 0.3674], ["Ge", 0.7476, 0.4965, 0.3728], ["Ge", 0.125, 0.125, 0.3218], ["Ge", 0.375, 0.375, 0.3218], ["Ge", 0.125, 0.625, 0.3218], ["Ge", 0.375, 0.875, 0.3218], ["Ge", 0.625, 0.125, 0.3218], ["Ge", 0.875, 0.375, 0.3218], ["Ge", 0.625, 0.625, 0.3218], ["Ge", 0.875, 0.875, 0.3218], ["Ge", 0.0, 0.0, 0.2758], ["Ge", 0.25, 0.25, 0.2758], ["Ge", 0.0, 0.5, 0.2758], ["Ge", 0.25, 0.75, 0.2758], ["Ge", 0.5, 0.0, 0.2758], ["Ge", 0.75, 0.25, 0.2758], ["Ge", 0.5, 0.5, 0.2758], ["Ge", 0.75, 0.75, 0.2758], ["Ge", 0.125, 0.375, 0.2299], ["Ge", 0.375, 0.125, 0.2299], ["Ge", 0.125, 0.875, 0.2299], ["Ge", 0.375, 0.625, 0.2299], ["Ge", 0.625, 0.375, 0.2299], ["Ge", 0.875, 0.125, 0.2299], ["Ge", 0.625, 0.875, 0.2299], ["Ge", 0.875, 0.625, 0.2299], ["Ge", 0.0, 0.25, 0.1839], ["Ge", 0.25, 0.0, 0.1839], ["Ge", 0.0, 0.75, 0.1839], ["Ge", 0.25, 0.5, 0.1839], ["Ge", 0.5, 0.25, 0.1839], ["Ge", 0.75, 0.0, 0.1839], ["Ge", 0.5, 0.75, 0.1839], ["Ge", 0.75, 0.5, 0.1839], ["Ge", 0.125, 0.125, 0.1379], ["Ge", 0.375, 0.375, 0.1379], ["Ge", 0.125, 0.625, 0.1379], ["Ge", 0.375, 0.875, 0.1379], ["Ge", 0.625, 0.125, 0.1379], ["Ge", 0.875, 0.375, 0.1379], ["Ge", 0.625, 0.625, 0.1379], ["Ge", 0.875, 0.875, 0.1379], ["Ge", 0.0036, 0.9999, 0.093], ["Ge", 0.2561, 0.245, 0.0903], ["Ge", 0.0053, 0.4939, 0.0915], ["Ge", 0.2591, 0.7459, 0.0916], ["Ge", 0.5001, 0.999, 0.0904], ["Ge", 0.7555, 0.2437, 0.0913], ["Ge", 0.5043, 0.4988, 0.0902], ["Ge", 0.752, 0.7471, 0.0908], ["Ge", 0.1177, 0.3581, 0.0451], ["Ge", 0.3864, 0.127, 0.0401], ["Ge", 0.1435, 0.8886, 0.0497], ["Ge", 0.3829, 0.6253, 0.0415], ["Ge", 0.633, 0.3692, 0.045], ["Ge", 0.8908, 0.1303, 0.0453], ["Ge", 0.6236, 0.8721, 0.0451], ["Ge", 0.8851, 0.6234, 0.0455], ["Ge", 0.0179, 0.23, 0.9874], ["Ge", 0.2414, 0.0209, 0.9959], ["Ge", 0.0427, 0.7374, 0.0114], ["Ge", 0.2585, 0.4799, 0.0062], ["Ge", 0.4992, 0.2709, 0.9922], ["Ge", 0.7538, 0.0022, 0.0064], ["Ge", 0.5302, 0.7326, 0.9923], ["Ge", 0.7405, 0.5143, 0.0023], ["O", 0.9819, 0.9355, 0.6394], ["O", 0.637, 0.0836, 0.5754], ["O", 0.511, 0.097, 0.71], ["O", 0.9724, 0.4391, 0.6587], ["Hf", 0.2559, 0.9098, 0.8881], ["O", 0.2599, 0.9755, 0.6689], ["Hf", 0.8918, 0.0658, 0.6809], ["O", 0.039, 0.784, 0.9561], ["O", 0.0638, 0.3699, 0.7321], ["O", 0.7455, 0.4853, 0.9468], ["O", 0.692, 0.752, 0.8132], ["O", 0.8373, 0.9324, 0.7261], ["Hf", 0.1042, 0.1895, 0.7435], ["Hf", 0.7667, 0.2152, 0.5763], ["O", 0.5959, 0.5068, 0.6739], ["Hf", 0.2511, 0.9968, 0.5171], ["O", 0.1236, 0.5863, 0.7901], ["Hf", 0.3825, 0.6312, 0.8707], ["O", 0.3004, 0.9634, 0.9483], ["O", 0.8417, 0.8922, 0.481], ["O", 0.2971, 0.0842, 0.7465], ["O", 0.5227, 0.2985, 0.9346], ["O", 0.5428, 0.7475, 0.9359], ["O", 0.6909, 0.5758, 0.8689], ["Hf", 0.3503, 0.1274, 0.6825], ["O", 0.426, 0.9932, 0.5013], ["O", 0.8423, 0.5874, 0.6028], ["Hf", 0.3508, 0.3773, 0.9126], ["O", 0.9278, 0.8855, 0.8405], ["O", 0.245, 0.9756, 0.578], ["Hf", 0.6108, 0.2469, 0.6804], ["Hf", 0.1358, 0.3936, 0.6713], ["O", 0.1895, 0.8204, 0.8305], ["O", 0.9757, 0.8272, 0.5617], ["O", 0.2785, 0.2283, 0.8934], ["Hf", 0.873, 0.5668, 0.8941], ["O", 0.397, 0.536, 0.6285], ["O", 0.833, 0.5694, 0.7284], ["O", 0.369, 0.4264, 0.7518], ["O", 0.6556, 0.7363, 0.7314], ["O", 0.1979, 0.2297, 0.6865], ["O", 0.234, 0.5308, 0.6822], ["O", 0.7127, 0.2152, 0.8867], ["O", 0.3237, 0.0131, 0.8392], ["O", 0.9197, 0.2049, 0.7208], ["Hf", 0.9565, 0.9927, 0.5744], ["Hf", 0.6989, 0.9539, 0.5353], ["O", 0.7386, 0.2836, 0.5159], ["O", 0.6067, 0.303, 0.7402], ["Hf", 0.4846, 0.0374, 0.769], ["O", 0.8356, 0.0853, 0.8127], ["O", 0.245, 0.4894, 0.9481], ["O", 0.1544, 0.6333, 0.9966], ["O", 0.6622, 0.0981, 0.9741], ["Hf", 0.036, 0.7187, 0.8142], ["O", 0.898, 0.05, 0.9029], ["Hf", 0.7281, 0.0629, 0.9138], ["O", 0.4523, 0.648, 0.7159], ["O", 0.5024, 0.5759, 0.5102], ["O", 0.6315, 0.6233, 0.0085], ["O", 0.6351, 0.3061, 0.612], ["Hf", 0.236, 0.9257, 0.782], ["Hf", 0.1112, 0.8752, 0.6841], ["O", 0.9933, 0.4719, 0.5223], ["O", 0.6324, 0.9736, 0.7842], ["Hf", 0.2428, 0.611, 0.6185], ["Hf", 0.5182, 0.3714, 0.7882], ["Hf", 0.5259, 0.6991, 0.5567], ["Hf", 0.3458, 0.8859, 0.6202], ["Hf", 0.7906, 0.9137, 0.7947], ["O", 0.5585, 0.8742, 0.5714], ["O", 0.8181, 0.9262, 0.9617], ["O", 0.4894, 0.7557, 0.8472], ["Hf", 0.2474, 0.4709, 0.8007], ["O", 0.6395, 0.0803, 0.4789], ["O", 0.2387, 0.5174, 0.87], ["O", 0.0587, 0.0392, 0.7076], ["O", 0.1584, 0.4369, 0.6068], ["O", 0.1962, 0.2889, 0.7929], ["Hf", 0.9927, 0.0678, 0.846], ["O", 0.4795, 0.5029, 0.8987], ["O", 0.3651, 0.3566, 0.9849], ["O", 0.2352, 0.1683, 0.4994], ["O", 0.9832, 0.7406, 0.6765], ["O", 0.8979, 0.1349, 0.6158], ["O", 0.8231, 0.3956, 0.7823], ["Hf", 0.912, 0.7484, 0.6135], ["Hf", 0.7684, 0.585, 0.7917], ["Hf", 0.3049, 0.1981, 0.8313], ["O", 0.0308, 0.7048, 0.8808], ["O", 0.2788, 0.7377, 0.907], ["O", 0.813, 0.7351, 0.9096], ["Hf", 0.6484, 0.4038, 0.8964], ["O", 0.0625, 0.6414, 0.601], ["O", 0.8441, 0.3708, 0.5883], ["Hf", 0.8147, 0.2755, 0.8321], ["O", 0.9824, 0.2384, 0.8431], ["O", 0.3617, 0.7282, 0.5817], ["O", 0.2282, 0.7693, 0.6488], ["O", 0.6348, 0.3556, 0.8346], ["Hf", 0.5854, 0.6894, 0.6724], ["O", 0.5051, 0.8368, 0.652], ["O", 0.0578, 0.0062, 0.5122], ["O", 0.888, 0.7516, 0.7755], ["O", 0.5921, 0.5441, 0.7834], ["O", 0.6651, 0.7757, 0.5101], ["O", 0.4459, 0.0488, 0.6304], ["O", 0.7065, 0.0897, 0.6651], ["O", 0.1147, 0.0642, 0.7966], ["O", 0.3696, 0.377, 0.4828], ["Hf", 0.988, 0.4821, 0.5883], ["O", 0.7861, 0.9083, 0.59], ["Hf", 0.6077, 0.9758, 0.6269], ["O", 0.0963, 0.9644, 0.8916], ["Hf", 0.4168, 0.482, 0.6893], ["O", 0.7605, 0.3548, 0.6766], ["O", 0.6859, 0.9282, 0.8768], ["O", 0.3712, 0.6079, 0.8059], ["Hf", 0.1339, 0.6248, 0.9278], ["O", 0.997, 0.525, 0.9359], ["O", 0.4062, 0.8707, 0.7683], ["O", 0.1367, 0.6245, 0.4798], ["O", 0.7509, 0.7602, 0.6551], ["O", 0.9091, 0.5875, 0.8303], ["Hf", 0.6487, 0.7545, 0.8808], ["Hf", 0.8862, 0.3947, 0.7198], ["O", 0.1286, 0.8304, 0.7462], ["Hf", 0.5117, 0.7097, 0.7781], ["O", 0.2559, 0.8317, 0.496], ["Hf", 0.8377, 0.7495, 0.7125], ["O", 0.1243, 0.1147, 0.9808], ["O", 0.4365, 0.2956, 0.6734], ["O", 0.8376, 0.075, 0.5351], ["O", 0.6116, 0.6196, 0.6019], ["Hf", 0.7129, 0.4629, 0.6235], ["O", 0.8284, 0.3996, 0.8774], ["Hf", 0.9351, 0.8661, 0.9113], ["O", 0.4652, 0.1873, 0.8018], ["O", 0.3799, 0.3663, 0.838]]}, "definitions": "The barrier for holes is the channel's valence edge less the insulator's, and that for electrons is the insulator's conduction edge less the channel's. By our own rule, the glass's valence edge passes over one filled level for every 20 anions, which in oxides usually puts it 0.2 to 0.7 eV under the highest, and with nitrogen can put it further. Its conduction edge passes over up to as many empty levels that are spread over fewer than ten atoms.", "run_times": ["r²SCAN and HSE06 on the channel's crystal in our DFT code (8 atoms): 44 s on 16 vCPUs (Intel Xeon).", "melt, quench and vibrations of the glass with PET-MAD, 6 runs (99 atoms): 858 to 1,550 s each on 4 vCPUs (AMD EPYC, Intel Xeon).", "r²SCAN relaxation of the glass in our DFT code, 6 runs (99 atoms): 121 to 575 s each on 16 vCPUs (AMD EPYC, Intel Xeon).", "levels of the glass in our DFT code, once with HSE06 and twice with dielectric-dependent PBE0, 6 runs (99 atoms): 457 to 883 s each on 16 vCPUs (AMD EPYC, Intel Xeon).", "melt and quench of the insulator on the channel with PET-MAD, 10 runs (227 atoms): 602 to 954 s each on 16 vCPUs (AMD EPYC, Intel Xeon).", "r²SCAN relaxation of the stack in our DFT code, 10 runs (227 atoms): 292 to 661 s each on 16 vCPUs (AMD EPYC, Intel Xeon)."]}